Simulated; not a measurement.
{"formula": "C17H14CuN3S", "space_group": "P-1", "property": "band gap under pressure", "method": {"name": "r²SCAN+rVV10, from cells of slightly less and more volume with the shape and atoms relaxed, at 0 K", "program": "dft", "known_error": "In our tests of r²SCAN on nine mostly stiff crystals without moments, the gap's dE/d ln V was on average 1.0 eV from the measured one and its dE/dP 7 meV per GPa, though a soft crystal's error per GPa can be many times that."}, "notes": ["Its molecules, chains or layers are only weakly bound to one another, so the modulus, and any slope per GPa, is rough.", "The remaining notes are on the crystal's structure and ground state.", "r²SCAN+rVV10 puts Cu's and Ag's filled d levels too high, so such a compound's gap is typically 0.6 to 1.1 eV too narrow, and can close."], "caution": "Some of these results are doubtful; see the notes after them.", "values": {"gap_slope_with_pressure_meV_per_GPa": -49.4, "gap_slope_with_log_volume_eV": 0.64, "least_direct_gap_slope_with_log_volume_eV": 0.64, "hydrostatic_bulk_modulus_GPa": 13.0}, "structure": {"cell": {"a": 5.911, "b": 9.748, "c": 12.637, "alpha": 90.62, "beta": 103.54, "gamma": 97.98}, "sites": [["N", "2i", 0.0331, 0.4373, 0.2269], ["N", "2i", 0.307, 0.5072, 0.6586], ["N", "2i", 0.4044, 0.36, 0.0538], ["H", "2i", 0.0136, 0.9516, 0.3996], ["H", "2i", 0.0447, 0.1923, 0.4463], ["H", "2i", 0.0993, 0.6533, 0.2181], ["H", "2i", 0.1322, 0.5938, 0.3513], ["H", "2i", 0.1485, 0.1725, 0.9033], ["H", "2i", 0.2147, -0.0047, 0.114], ["H", "2i", 0.2495, 0.2271, 0.2028], ["H", "2i", 0.2464, 0.3061, 0.7099], ["H", "2i", 0.3425, 0.4348, 0.8161], ["H", "2i", 0.3699, 0.9484, 0.3298], ["H", "2i", 0.3405, 0.2044, 0.5906], ["H", "2i", 0.4459, 0.873, 0.7484], ["H", "2i", 0.4067, 0.3561, 0.4407], ["H", "2i", 0.4744, 0.1083, 0.8305], ["Cu", "2i", 0.1385, 0.4193, 0.0926], ["C", "2i", 0.0243, 0.5776, 0.2676], ["C", "2i", 0.0715, 0.0233, 0.1458], ["C", "2i", 0.0898, 0.154, 0.1941], ["C", "2i", 0.0851, 0.661, 0.7306], ["C", "2i", 0.1099, 0.8051, 0.5221], ["C", "2i", 0.0977, 0.8056, 0.7692], ["C", "2i", 0.1428, 0.8862, 0.4357], ["C", "2i", 0.1323, 0.0711, 0.8639], ["C", "2i", 0.2258, 0.6233, 0.6529], ["C", "2i", 0.2284, 0.4111, 0.7339], ["C", "2i", 0.2724, 0.718, 0.5676], ["C", "2i", 0.2999, 0.9022, 0.7772], ["C", "2i", 0.3165, 0.0341, 0.8238], ["C", "2i", 0.3421, 0.8836, 0.3959], ["C", "2i", 0.4325, 0.6531, 0.9814], ["C", "2i", 0.4708, 0.7143, 0.5258], ["C", "2i", 0.5052, 0.7978, 0.4412], ["S", "2i", 0.2093, 0.6687, 0.0351]], "relaxed_in": "r²SCAN+rVV10", "starting_structure": "a measured one from the Crystallography Open Database"}, "ground_state": {"method": "r²SCAN+rVV10", "program": "dft", "energy_above_hull_meV_per_atom": 221, "band_gap_eV": 1.18, "magnetic_order": "none"}, "notes_on_the_results": {"notes": ["With 2% less and more volume (steps of 0.02 in ln V), and the shape and atoms relaxed, the pressure changes by +0.28 and −0.23 GPa, which is a bulk modulus of 13.0 GPa. Each 1% of volume changes a by 0.07%, b by 0.43% and c by 0.44%, and the angles too.", "The r²SCAN+rVV10 gap changes by −12 meV when squeezed and by +13 meV when stretched, so dE/d ln V is 0.64 eV and dE/dP is −49.4 meV per GPa.", "The gap stays direct, so the least direct gap has nearly the same slope.", "A slope of under 1 eV in the volume is within the method's error, so even its sign is unsure.", "The remaining notes are on the crystal's structure and ground state.", "Its volume ends 7% smaller than in the measured structure from which it began. The calculation leaves out thermal and zero-point expansion."]}, "run_times": {"this_property": ["r²SCAN+rVV10 relaxation in a fixed cell, 11 runs (72 atoms, 72 k-points): from 46 s (1 step) to 8.1 min (10 steps) on 16 vCPUs (Intel Xeon), summing to 38 min.", "r²SCAN+rVV10 single point with band energies, 3 runs (72 atoms, 16 k-points): from 45 s (bands at 41 k-points) to 56 s (bands at 50 k-points) on 16 vCPUs (Intel Xeon), summing to 2.5 min.", "Together these used 11 vCPU-hours."]}}